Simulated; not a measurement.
{"formula": "Ca2Mn3CuGe4", "space_group": "P-4m2", "property": "magnetic moments under pressure", "method": {"name": "r²SCAN, from cells of slightly less and more volume with the shape and atoms relaxed, at 0 K", "program": "dft", "known_error": "In our tests of r²SCAN on three strongly magnetic metals, the net moment's fall with pressure was within 12% of the measured one in two of them, but three times too small in YFe₂, and in 29 crystals whose d ln m/d ln V was 1 or more, another meta-GGA found no magnetic order in half, and typically differed by a factor of two in the rest."}, "notes": ["The remaining notes are on the crystal's structure and ground state.", "r²SCAN can give a metal moments that are too large, or that the real one lacks, and can choose the wrong order."], "structure": {"cell": {"a": 4.166, "c": 10.684}, "sites": [["Ca", "2g", 0, 0.5, 0.2546], ["Mn", "1a", 0, 0, 0], ["Mn", "1b", 0.5, 0.5, 0], ["Mn", "1c", 0.5, 0.5, 0.5], ["Cu", "1d", 0, 0, 0.5], ["Ge", "2g", 0, 0.5, 0.6274], ["Ge", "2g", 0, 0.5, 0.8641]], "relaxed_in": "r²SCAN", "starting_structure": "a calculated one, made by putting other elements into a structure from the Materials Project or the Crystallography Open Database and relaxing it with the learned potential PET-OMat"}, "values": {"log_moment_slope_with_log_volume": 0.52, "hydrostatic_bulk_modulus_GPa": 71.5}, "ground_state": {"method": "r²SCAN", "program": "dft", "energy_above_hull_meV_per_atom": 6, "magnetic_order": "ferrimagnetic"}, "notes_on_the_results": {"notes": ["With 2% less and more volume (steps of 0.02 in ln V), and the shape and atoms relaxed, in the same magnetic order, the pressure changes by +1.49 and −1.37 GPa, which is a bulk modulus of 71.5 GPa. Each 1% of volume changes a by 0.37% and c by 0.27%.", "The integral of the spin density's size, which is 1.29 μB per atom, changes by −1.07% when squeezed and by +1.01% when stretched, so d ln m/d ln V is 0.52. The net moment changes by −0.031 and +0.026 μB per formula unit."]}, "run_times": {"this_property": ["r²SCAN relaxation in a fixed cell, 5 runs (10 atoms, 486 k-points, spin-polarised): from 20 s (1 step) to 39 s (3 steps) on 16 vCPUs (AMD EPYC), summing to 2.5 min."]}}